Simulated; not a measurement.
{"formula": "Sr4CaMg2", "space_group": "R-3m", "property": "orbital make-up of the electronic states", "method": {"name": "r²SCAN, with Löwdin's projections of the states", "program": "our DFT code", "known_error": "In our tests on 61 crystals, our DFT code and VASP agreed within 0.05 eV on a centre and 1 point on a share nine times in ten, but another choice of orbitals often changes a share by 10 to 60% of itself, and typically moves a centre by 0.1 eV, or by 0.3 for an early metal's d and 0.7 for a metal's p."}, "notes": ["Our DFT code projects the states on free atoms' orbitals, made orthogonal by Löwdin's method, and our own script averages over energy, so counts and shares are approximate.", "Densities of states are of both spins, and are converged to about 5%, except beside narrow peaks and in dips. Those at the Fermi level are averaged over about 0.1 eV, so beside a steep edge they take in its tail.", "The rest of the states lies in shells that aren't named, such as most elements' outer s, or in no orbital, as between the atoms. Most metals' empty p shells aren't projected on, so their neighbours' counts and shares take in part of that weight.", "The empty d shells of Sr and Ca are projected on for the shares, and not for the counts.", "The d shells of Sr and Ca are wide enough to take in part of the neighbours' states, so their weight at the Fermi level can be too high."], "structure": {"cell": {"a": 6.202, "c": 27.063}, "sites": [["Sr", "6c", 0, 0, 0.1419], ["Sr", "6c", 0, 0, 0.4084], ["Ca", "3a", 0, 0, 0], ["Mg", "6c", 0, 0, 0.2741]], "relaxed_in": "r²SCAN", "starting_structure": "a calculated one from the Alexandria database"}, "values": {"states_at_the_fermi_level_per_eV_per_atom": 1.13, "mean_states_per_eV_per_atom_in_ranges_from_the_fermi_level": {"−1.5 to 0 eV": 0.72, "−0.3 to 0 eV": 1.0, "0 to 0.3 eV": 1.13, "0 to 1.5 eV": 1.16}, "shares_at_the_fermi_level_percent": {"Sr 4d": 62, "Ca 3d": 8, "the rest": 29}, "states_at_the_fermi_level_per_eV_per_atom_of_its_element": {"Sr 4d": 1.23, "Ca 3d": 0.66}}, "ground_state": {"method": "r²SCAN", "program": "our DFT code", "energy_above_hull_meV_per_atom": 84, "magnetic_order": "none"}, "notes_on_the_results": {"notes": ["This analysis names no shell of its elements.", "Within 1.5 eV of the Fermi level the density of states, per eV and atom and averaged over about 0.1 eV, is highest (1.68) at +1.30 eV. Within 1.5 eV of the Fermi level it is lowest (0.46) at −1.20 eV."]}, "run_times": {"this_property": ["Our DFT code, r²SCAN single point with density of states (7 atoms, 7×7×7 k-mesh, 13×13×13 k-mesh for the density of states): 23 s on 16 vCPUs (AMD EPYC)."]}}